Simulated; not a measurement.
{"formula": "EuBi2O4I", "space_group": "P4/mmm", "property": "electric field gradients and quadrupole couplings", "method": {"name": "r²SCAN", "program": "dft", "known_error": "In our tests on 74 crystals, none a known magnet or with a U, 83 quadrupole couplings lay typically 10% from the measured ones, but small ones can be far off, and in four salts with nearly degenerate d orbitals Fe's Mössbauer splittings were mostly 1.6 to 3 times too large."}, "notes": ["The gradients are for atoms at rest. Vzz is the tensor's principal value of largest size. A coupling is the size of eQVzz/h, for the isotope's tabulated quadrupole moment Q (Stone, IAEA, INDC(NDS)-0833, 2021, and for Bi arXiv:2503.19488). The gradients are calculated with harder PAW data than usual, which can change the gradients at elements other than Bi by about a tenth.", "Spin–orbit coupling is left out, which can move the gradients at and beside Eu, Bi and I. In our tests it moved some heavy elements' by next to nothing, and Bi's in Bi₂Se₃ by over half.", "The gradients are those of the magnetic state, whose order, uneven filling of the orbitals or slight distortion can give a site a gradient or an asymmetry that the structure's symmetry forbids. Where it makes a site's atoms differ, the largest is given. An NQR line leaves out the hyperfine field of that order, which would split it.", "The remaining notes are on the crystal's structure and ground state.", "r²SCAN puts Eu's filled 4f levels too high, which narrows the gap of a compound of divalent Eu or closes it, and its volume can be 5% too small. It also binds trivalent Eu too weakly, by about 0.6 eV for each Eu atom beyond its usual error, in our test against measurement.", "Beside the open 4f shell of trivalent Ce, Eu or Yb, the gap in r²SCAN usually opens at the 4f levels, and was 4 to 8 times too narrow in our tests on five oxides.", "With spin–orbit coupling a gap in r²SCAN is usually too narrow, so it needn't be nearer the real one than the gap without.", "r²SCAN can choose the wrong magnetic order, or give one to a crystal that really has none."], "caution": "The crystal's structure or ground state is in some doubt; see the notes after the results.", "structure": {"cell": {"a": 3.944, "c": 9.708}, "sites": [["Eu", "1a", 0, 0, 0], ["Bi", "2h", 0.5, 0.5, 0.2568], ["O", "4i", 0, 0.5, 0.1462], ["I", "1b", 0, 0, 0.5]], "relaxed_in": "r²SCAN", "starting_structure": "a measured one from the Crystallography Open Database"}, "values": {"sites": {"Eu": {"Vzz_1e21_V_per_m2": null}, "Bi": {"Vzz_1e21_V_per_m2": -19.3, "asymmetry": 0.0, "Vzz_axis": "along c", "isotope": "209Bi", "quadrupole_coupling_size_MHz": 197, "highest_NQR_line_MHz": 32.9}, "O": {"Vzz_1e21_V_per_m2": 6.69, "asymmetry": 0.76, "isotope": "17O", "quadrupole_coupling_size_MHz": 4.14, "highest_NQR_line_MHz": 1.14}, "I": {"Vzz_1e21_V_per_m2": 11.9, "asymmetry": 0.0, "isotope": "127I", "quadrupole_coupling_size_MHz": 197, "highest_NQR_line_MHz": 59.2}}}, "ground_state": {"method": "r²SCAN", "program": "dft", "energy_above_hull_meV_per_atom": 0, "magnetic_order": "antiferromagnetic"}, "notes_on_the_results": {"notes": ["In 10²¹ V/m², Vzz comes out as −5.33 (asymmetry 0.04) at Eu. That isn't given as a value, since the f shell isn't half full, and this calculation can't be relied on for which of its orbitals are filled.", "By Löwdin's projections, Bi's p orbital along the axis of Vzz holds 0.67 electrons, and the two across it 0.55 each on average. These counts move charge from anions to cations, so they compare only between sites with like neighbours, and to about 0.03 electron. In our tests an imbalance of under 0.2 electron followed the gradient poorly.", "The remaining notes are on the crystal's structure and ground state.", "Its Eu has a moment of about 6 μB, which marks it as trivalent, or nearly so. The real trivalent ion has no moment in its ground state, since its orbital moment, which is left out here, cancels its spin. r²SCAN also puts its one empty majority-spin 4f level at or just above the Fermi level, which closes any real gap or makes it far too narrow."]}, "run_times": {"this_property": ["r²SCAN single point with electric field gradients (16 atoms, 128 k-points, spin-polarised, 800 eV cutoff): 54 s on 16 vCPUs (AMD EPYC).", "r²SCAN single point (16 atoms, 128 k-points, spin-polarised): 24 s on 16 vCPUs (AMD EPYC).", "Together these used 21 vCPU-minutes."]}}